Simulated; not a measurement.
{"material": "amorphous Hf₆₄Si₂₂Al₁₄ oxide", "family": "amorphous high-κ oxides", "design": {"base": "Hf", "second": "Al", "second_percent": 14, "third": "Si", "third_percent": 22, "fourth": null, "fourth_percent": 0, "nitrogen": 0}, "nominal_atomic_percent": {"Al": 4.78, "Hf": 21.84, "O": 65.87, "Si": 7.51}, "method": "The learned potential PET-MAD-S 1.6 cooled 6 melts of about 101 atoms (starting temperature 4000 to 4500 K) at 89 to 99 K/ps, with its pressure corrected to DFT's, to 45% of their starting temperature, and then to 300 K in a few ps. r²SCAN+rVV10 then relaxed each glass's atoms and volume at 0 K. Springs kept the hot anions from pairing. So fast a quench leaves more disorder than a real glass has, and the composition may really crystallise or unmix. VASP then calculated the cells in r²SCAN+rVV10 at one k-point, without spin. A cell counts as relaxed if no force is over 0.15 eV/Å. A learned potential proposes how the ions follow a strain or a field, and directions in which it slides are pinned. That can leave one cell's modulus a fifth too high. The moduli are Voigt's averages, an upper bound. Neighbours are counted within 1.32 times the cation's usual distance to its three nearest anions, and their means are over the cations. The mean bond length averages each kind of bond's median. The formation energy is from the elements' crystals and molecules, whose runs had their own cutoff and k-meshes, with no correction. The electrons' responses are plain r²SCAN's. The spectrum is of independent electrons on a finer mesh, with the empty bands raised by HSE06's shift. Tauc's line is fitted where α is 30,000 to 200,000 per cm, and no gap is given where it ends well below the cells' lowest transitions. The index is at 633 nm, from ε∞ in a finite field, with that spectrum's dispersion.", "check_against_measurements": {"summary": "Against measurements on dense films and bulk glasses of oxides and oxynitrides, this method's mean error, and its root-mean-square error in a change, were: density 1% low and 5% (45 cases); Young's modulus 18% low and 21% (29 cases); index 1% high and 3% (34 cases); dielectric constant κ 3% low and 37% (76 cases); Tauc gap 13% low and 23% (31 cases, and 1 with no value). Over amorphous materials of all sorts, they were 1% high and 2% for 50 bond lengths, and 1% high and 13% for 53 coordination numbers. No formation energy or thermal conductivity was compared.", "properties": {"density": {"bar": "met", "least_change_taken_as_resolved": "12%"}, "Young's modulus": {"bar": "missed, with an error in a change of 21% (23% among films), against a bar of 11% and 64% for predicting no change", "least_change_taken_as_resolved": "26%"}, "refractive index": {"bar": "missed, with an error in a change of 4.1% among films, against a bar of 3.5% and 19% for predicting no change", "least_change_taken_as_resolved": "7%"}, "dielectric constant κ": {"bar": "missed, with an error in a change of 37% (45% among films), against a bar of 15% and 90% for predicting no change", "least_change_taken_as_resolved": "57%"}, "Tauc gap": {"bar": "missed, with an error in a change of 23%, against a bar of 9% and 39% for predicting no change", "least_change_taken_as_resolved": "26%"}, "mean bond length": {"bar": "missed, with an error in a change of 2.7% among films, against a bar of 2% and 22% for predicting no change", "least_change_taken_as_resolved": "4%"}, "mean coordination number": {"bar": "missed, with an error in a change of 13% (15% among films), against a bar of 10% and 69% for predicting no change", "least_change_taken_as_resolved": "17%"}}}, "density_g_per_cm3": {"mean": 7.226, "standard_error": 0.117, "cells": 6}, "youngs_modulus_gpa": {"mean": 133.759, "standard_error": 8.838, "cells": 6}, "refractive_index": {"mean": 1.937, "standard_error": 0.016, "cells": 4}, "static_dielectric_constant": {"mean": 14.024, "standard_error": 0.665, "cells": 4}, "tauc_gap_ev": {"mean": 5.772, "standard_error": 0.023, "cells": 4}, "mean_coordination": {"mean": 5.568, "standard_error": 0.076, "cells": 6}, "mean_bond_length_angstrom": {"mean": 1.991, "standard_error": 0.005, "cells": 6}, "formation_energy_ev_per_atom": {"mean": -3.47, "standard_error": 0.008, "cells": 6}, "reuss_lower_bound_on_youngs_modulus_gpa": 119.144, "neighbours": {"Al": {"O": {"number": 4.679, "median_distance_angstrom": 1.81}}, "Hf": {"O": {"number": 6.258, "median_distance_angstrom": 2.102}}, "O": {"Al": {"number": 0.329, "median_distance_angstrom": 1.81}, "Hf": {"number": 2.075, "median_distance_angstrom": 2.102}, "Si": {"number": 0.477, "median_distance_angstrom": 1.637}}, "Si": {"O": {"number": 4.13, "median_distance_angstrom": 1.637}}}, "spectrum": {"note": "Near and below the gap it includes the defect states that so fast a quench leaves.", "photon_energy_ev": [4.8, 5.3, 5.8, 6.3, 6.8, 7.3, 7.8, 8.3, 8.8], "epsilon_2": [0.0, 0.002, 0.049, 0.338, 1.216, 2.361, 3.39, 3.914, 4.083]}, "notes_on_the_results": {"remarks": ["HSE06's highest filled and lowest empty levels at Γ, which may be a defect's, lie 5.90, 5.34, 5.35, 5.62 eV apart in the cells. It puts the six levels on each side of the gap 1.14 eV further apart, on average, than r²SCAN does.", "Tauc's line is fitted to the cells' mean r²SCAN spectrum of independent electrons, raised by that much, where α is 30,000 to 200,000 cm⁻¹. α first reaches 10,000 cm⁻¹ at 5.90 eV and 100,000 cm⁻¹ at 6.60 eV.", "The cells' own indices are 1.982, 1.912, 1.933, 1.920, and those cells' mean density is 7.323 g/cm³."]}, "run_times": ["melt and quench on the learned potential PET-MAD-S 1.6, 3 runs (100 atoms): 4,158 to 5,139 s each on 4 vCPUs (Intel Xeon).", "r²SCAN+rVV10 relaxation in VASP, 6 runs (100 to 102 atoms): 270 to 1,164 s each on 16 vCPUs (AMD EPYC, Intel Xeon).", "r²SCAN response to a field in VASP, 4 runs (100 to 102 atoms): 669 to 1,671 s each on 16 vCPUs (AMD EPYC, Intel Xeon).", "r²SCAN+rVV10 force constants in VASP, 4 runs (100 to 102 atoms): 556 to 889 s each on 16 vCPUs (AMD EPYC).", "r²SCAN+rVV10 elastic constants in VASP, 6 runs (100 to 102 atoms): 739 to 1,478 s each on 16 vCPUs (AMD EPYC, Intel Xeon).", "HSE06 levels in VASP, 4 runs (100 to 102 atoms): 163 to 313 s each on 16 vCPUs (AMD EPYC, Intel Xeon).", "r²SCAN optical spectrum in VASP, 4 runs (100 to 102 atoms): 662 to 1,023 s each on 16 vCPUs (AMD EPYC, Intel Xeon).", "melt and quench on the learned potential PET-MAD-S 1.6 (with VASP's single points, to correct its pressure), 3 runs (100 to 102 atoms): 6,380 to 8,409 s each on 4 vCPUs (AMD EPYC)."]}